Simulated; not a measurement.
{"formula": "Cs2RbPO4", "space_group": "Imm2", "property": "refractive index and optical absorption", "method": {"name": "r²SCAN by independent particles, moved to HSE06's gap, without excitons, local fields, phonons or spin–orbit coupling", "program": "dft", "known_error": "In our tests on 54 crystals with direct gaps over 1.2 eV, it missed the refractive index measured below the gap by 3% on average, while Abbe numbers were about a quarter too high, and absorption near the edge was often only half the measured."}, "notes": ["The remaining notes are on the crystal's structure and ground state.", "The gap in r²SCAN is typically 20 to 30% too narrow, by our tests."], "structure": {"cell": {"a": 6.271, "b": 8.401, "c": 6.584}, "sites": [["Cs", "4d", 0, 0.2434, 0], ["Rb", "2a", 0, 0, 0.4817], ["P", "2b", 0, 0.5, 0.5595], ["O", "4c", 0.299, 0, 0.1977], ["O", "4d", 0, 0.3474, 0.4268]], "relaxed_in": "r²SCAN", "starting_structure": "a calculated one from the Open Quantum Materials Database"}, "values": {"refractive_index_at_long_wavelengths": 1.62, "electronic_permittivity": 2.62, "refractive_index_at_589_nm": 1.63, "refractive_index_at_589_nm_by_polarisation": {"along a": 1.64, "along b": 1.63, "along c": 1.64}, "birefringence_at_long_wavelengths": 0.012, "birefringence_at_589_nm": 0.014, "abbe_number": 57, "onset_of_direct_absorption_at_1_per_μm_eV": 5.65, "onset_above_band_gap_eV": 0.9, "onset_of_direct_absorption_at_10_per_μm_eV": 6.85, "direct_absorption_at_589_nm_per_μm": 0, "efficiency_of_an_ideal_solar_cell_0.5_μm_thick_by_direct_absorption_percent": 0.0}, "ground_state": {"method": "r²SCAN", "program": "dft", "energy_above_hull_meV_per_atom": 37, "magnetic_order": "none"}, "notes_on_the_results": {"notes": ["Every transition is moved up by 0.92 eV, which makes the least direct gap 4.75 eV, as in HSE06. That is also its band gap.", "The transition across r²SCAN's least direct gap, at Γ, is forbidden or nearly so: its Kane energy 2|p|²/m is under 0.01 eV. The first transition at that point whose mean Kane energy is 1 eV or more lies 1.48 eV higher.", "Direct absorption that is under 1 per μm, but can still matter in a thick piece, begins at the least direct gap of 4.75 eV.", "Some polarisation reaches 1 per μm at 5.56 eV, and at 5.94 eV all of them do, a spread of 0.38 eV. By axis, it is first reached at 5.94 eV along a, 5.61 eV along b and 5.56 eV along c.", "Up to 12 eV, the mean ε₂, smoothed by 0.1 eV, has peaks of 1.8 at 8.2 eV, 2.2 at 8.9 eV and 1.7 at 10.2 eV.", "The onsets share the error of HSE06's gap. In our tests on crystals other than halides to which it gave 4 to 6 eV, HSE06 missed 14 measured band gaps by 0.4 eV on average, nearly always too narrow, and 28 edges of absorption by as much, either way."]}, "run_times": {"this_property": ["HSE06 single point with band energies (8 atoms, 3×3×3 k-mesh, bands at 5 k-points): 12 s on 16 vCPUs (Intel Xeon).", "r²SCAN single point with independent-particle optics (8 atoms, 108 k-points, 62 bands, k·p interpolation between the k-points): 55 s on 4 vCPUs (Intel Xeon).", "r²SCAN single point with independent-particle optics (8 atoms, 108 k-points, 1 k-point for the optics, 18 empty bands): 22 s on 4 vCPUs (Intel Xeon).", "Together these used 8.3 vCPU-minutes."]}}